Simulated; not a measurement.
{"formula": "HfZrO4", "space_group": "P2_1", "property": "point defect", "of": {"defect": "Mg on Zr's site"}, "method": {"name": "DD-RSH-CAM supercell at one k-point, with the atoms relaxed from where r²SCAN left them after a search in PBEsol, and corrected for its size, with r²SCAN's changes of energy in a larger supercell of 192 atoms", "program": "VASP 6.6.1, with our DFT code for the band gap and the permittivities, and pydefect 0.10.1 for the correction", "known_error": "This sort of defect wasn't checked systematically, but donors' levels deeper than 0.1 eV were 0.4 eV from measured ones on average, and anion vacancies' 0.2 eV; those tests had no larger supercell and no relaxation in the hybrid. This method failed a later check on impurities of many sorts, though it would have passed without the cases in Ge. It missed 6 of 24 measured levels, and we allowed at most a fifth. With each missed one put at a band edge, it was off by 19% of the gap on average, and a guess of mid-gap by 28%. That leaves out 82 more, which it hadn't settled or hadn't been run for. Of the 17 in hosts other than Ge it missed 3, and was off by 14%, against that guess's 25%."}, "notes": ["Charges from 0 to −2 were calculated, in a supercell of 96 atoms whose images lie 10.5 Å apart. There, at one mean-value k-point, away from Γ, VASP relaxed 26 defect structures with PBEsol, and then, with r²SCAN, the best at each charge that the defect held. A relaxation stops, often at its first step in the second functional, once it is predicted to gain under 4 meV more in the first or 8 meV in the second, and that gain is counted. One that runs out of steps may have up to 50 meV left. The size correction (after Kumagai and Oba) uses a static permittivity of 20 to 26 by axis.", "VASP then relaxed the perfect cell and three of the defect's structures in DD-RSH-CAM, on the same lattice. The perfect cell's atoms moved by up to 0.06 Å, which gained 0.19 eV, and the defect's structures were given the same moves beforehand. The valence-band top is the perfect cell's highest level, moved by r²SCAN's step from its k-point to the true top. The gap of 6.74 eV is DD-RSH-CAM's by our DFT code on r²SCAN's structure, plus the 0.06 eV by which relaxing widened it at the cell's k-point. These values leave out spin–orbit coupling, which narrows the ground state's gap by 0.03 eV. DD-RSH-CAM's share of exact exchange falls from 100% at short range to 20% at long range, which is the inverse of the crystal's electronic permittivity, and is half way between at 0.3 Å. Where a band edge is made of d levels whose shell isn't full, DD-RSH-CAM's gap can be far too wide: by 1 to 3 eV in the monoxides from MnO to NiO (Liu et al., 2020, J. Phys.: Condens. Matter 32, 015502). In our tests it is 0.7 eV too wide in TiO₂, whose shell is empty, and in LiCoO₂, whose cobalt has no moment, it is 6.5 eV where HSE06 gives 4.2.", "This Mg has no valence electron left to give once the defect's charge is −2, so at 0 the further holes are on the host's atoms. Only the nearest neighbours are listed, so longer bonds may be left out.", "The remaining notes are on the crystal's structure and ground state.", "The gap in r²SCAN is typically 20 to 30% too narrow, by our tests."], "structure": {"cell": {"a": 5.051, "b": 5.078, "c": 5.267, "beta": 90.03}, "sites": [["Hf", "2a", 0.2324, 0, 0.032], ["Zr", "2a", 0.2341, 0.5011, 0.4687], ["O", "2a", 0.0367, 0.2498, 0.7327], ["O", "2a", 0.0386, 0.7501, 0.7709], ["O", "2a", 0.428, 0.1387, 0.3662], ["O", "2a", 0.4338, 0.6433, 0.133]], "relaxed_in": "r²SCAN", "starting_structure": "an ordered model of a disordered alloy, made by putting other elements into a structure from the Materials Project or the Crystallography Open Database and relaxing it with the learned potential PET-OMat"}, "values": {"host_band_gap_eV": 6.74, "stable_charges": [0, -2], "further_charges_may_be_stable": true, "transition_levels": [{"charges": "0/-2", "above_valence_band_eV": 2.09, "below_conduction_band_eV": 4.65}]}, "ground_state": {"method": "r²SCAN", "program": "our DFT code", "energy_above_hull_meV_per_atom": 19, "magnetic_order": "none"}, "notes_on_the_results": {"notes": ["With r²SCAN, VASP also relaxed the states that are stable or nearly so in a larger supercell, of 192 atoms whose images lie 14.3 Å apart, and corrected them likewise. That changed their energies by −0.01 eV at 0, +0.02 eV at −1 and +0.03 eV at −2. DD-RSH-CAM wasn't run in that cell, and its energies at those charges are given the same changes.", "As the Fermi level rises through the gap, the defect's charge goes from 0 to −2. (0/−2) lies 2.09 eV above the valence-band top and 4.65 eV below the conduction-band bottom. It takes more than one electron at once (negative U), and there the charge −1 lies 0.13 eV higher. No positive state was found to be stable in the gap.", "Counting from the valence-band top, the study from r²SCAN's energies, in HSE06's gap of 5.7 eV, has (0/−2) at 1.24 eV. That puts (0/−2) 4.46 eV below HSE06's conduction-band bottom.", "At a charge of −2, it has 6 O at 2.07 to 2.27 Å, where Zr had 7 O at 2.04 to 2.31 Å (of which 1 O is now 2.62 Å away). At a charge of 0, it has 7 O at 1.97 to 2.48 Å, where Zr had 7 O at 2.04 to 2.31 Å, and lies 0.3 Å off the site, and one O atom has moved 1.0 Å off its site, and two O have formed a bond of 1.46 Å.", "The defect's own relaxation in DD-RSH-CAM gained 0.09 eV at 0, 0.19 eV at −1 and 0.02 eV at −2.", "The following capture's numbers are only for information, and aren't settled, since one of its two states isn't counted as stable. At a charge of 0 the defect can capture an electron from the conduction-band bottom, which frees 4.52 eV. The atoms then move, by 5.8 amu^½ Å in mass-weighted distance, and give 4.34 eV to phonons, so the emission peaks at 0.18 eV. Of that relaxation, 0.29 eV is the correction for the cell's size, mostly for the ions' polarisation beyond it. The motion and its forces are only those within the cell. By the forces that set off that motion, the phonons' mean energy is 43 meV, and so the Huang–Rhys factor is 102. That makes the band 1.01 eV wide at half its height in the cold, and 1.23 eV at 300 K. The two states' parabolas cross 0.00 eV up, which is the classical barrier to capture without light. Any error in DD-RSH-CAM's gap passes into these energies. This capture is at the level (0/−1), 2.22 eV above the valence-band top and 4.52 eV below the conduction-band bottom. That isn't among the levels above, since the state at a charge of −1 misses being stable by 0.13 eV where it comes nearest. In that state, with one unpaired electron and 79% of the atoms' spin on one O, it has 6 O at 2.10 to 2.20 Å, where Zr had 7 O at 2.04 to 2.31 Å (of which 1 O is now 2.62 Å away).", "No run was made at a positive charge, since the search stops where PBEsol shows no level of the defect's own for more holes, so such a state isn't ruled out.", "The functionals r²SCAN, HSE06 and DD-RSH-CAM agree that this defect can turn negative (an acceptor level), and that it is stable at a charge of 0 and −2. A level counts here however deep it is, and needn't dope the crystal. Further charges may be stable in each. The one level that can be compared is (0/−2): r²SCAN, HSE06 and DD-RSH-CAM put it 22%, 24% and 31% of the way up their gaps, and differ by 9% of the gap. These results aren't independent: each hybrid starts from r²SCAN's structures and spins and tries no other charge, and r²SCAN takes HSE06's band edges."]}, "run_times": {"this_property": ["Our DFT code, r²SCAN DFPT permittivity and Born charges with their ground state (12 atoms, 90 k-points, further k-points of its own for the field's response): 8 s on 16 vCPUs (AMD EPYC).", "Our DFT code, RPA@r²SCAN dielectric matrix at one q-point with its ground state (12 atoms, 4 k-points, 1,213 empty bands, 150 eV screening cutoff): 12 s on 16 vCPUs (AMD EPYC).", "Our DFT code, DD-RSH-CAM single point (12 atoms, 36 k-points): 28 s on 16 vCPUs (Intel Xeon).", "Our DFT code, DD-RSH-CAM's screened stand-in single point with band energies (12 atoms, 36 k-points, bands at 9 k-points): 82 s on 16 vCPUs (AMD EPYC).", "Our DFT code, r²SCAN single point (12 atoms, 90 k-points): 17 s on 4 vCPUs (Intel Xeon Platinum 8488C).", "Our DFT code, HSE06 single point with band energies (12 atoms, 36 k-points, bands at 9 k-points): 2.0 min on 16 vCPUs (AMD EPYC).", "Our DFT code, r²SCAN single point with band energies (12 atoms, 128 k-points, bands at 4 k-points): 21 s on 4 vCPUs (Intel Xeon).", "Our DFT code, r²SCAN DFPT Γ-point phonons, permittivity and Born charges with their ground state (12 atoms, 90 k-points, further k-points of its own for the field's response): 1.8 min on 4 vCPUs (Intel Xeon 6975P-C).", "pydefect, finite-size charge corrections, 15 runs: 2 to 3 s each on 4 vCPUs, summing to 33 s.", "Its runs, timed or not, include those on the perfect crystal, and the semilocal search for the defect's structures."]}}